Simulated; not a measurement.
{"property": "binding of a point defect to a dislocation", "host": "AlN", "host_structure": "wurtzite", "dislocation": "threading mixed (a+c) dislocation", "burgers_vector": "1/3⟨11-23⟩, 5.87 Å long", "line": "[0001]", "glide_plane": "{1-100}", "form": "a bonding that the learned potential proposed, split or spread over 8 Å", "defect": "interstitial Be", "series": ["Interstitials at the threading mixed (a+c) dislocation in AlN, by defect", "Interstitial Be at the dislocations of AlN, by dislocation"], "definition": "The defect's energy in the perfect crystal less that at its best place found at the core, each over the same cell without it, so that a positive value means attraction. The defect is defined by the atoms added and removed, and may take any shape. The main value has the Fermi level at the middle of each method's own gap, and on each side the charge that HSE06 makes stable there, among those found. The cores' own bands keep their filling.", "cell": "A periodic cell of 672 atoms, 10.0 Å long along the line, has two straight dislocations of opposite sign. Each lies 17 Å from the nearest other, and the cell was strained to cancel its mean stress, except along the line. One dislocation takes the defect.", "method": "Plane-wave PAW DFT in our DFT code, at 0 K, with no vibrations or spin–orbit coupling. Every run has a cutoff of 330 eV (the middle of its fade, and below the program's default for many elements) and Gaussian smearing of 0.01 eV. r²SCAN relaxed the structures, at its own lattice. The values in HSE06 and a dielectric-dependent r²SCAN hybrid (23.6% exact exchange, which is 1/ε∞ in r²SCAN) are single points on those. Each supercell's energy follows our DFT code's search for lower electronic states, magnetic ones included. The reference is a perfect supercell of 672 atoms with the same length along the line. Forces are under 0.02 eV/Å, at the k-point (¼, ¼, ¼). Charged cells have Kumagai and Oba's correction, with r²SCAN's static permittivity (a mean of 8.2), and the two cells are aligned by the potential at the atoms farthest from the cores. A charge counts only where our own test finds its carriers bound to the defect, and not spread through the cell or along a core. A carrier that only a hybrid's own relaxation would trap is missed.", "search": "At the core the learned potential PET-MAD made 96 relaxations, from unlike hollows and other places and from random leaps. At each charge of the main search another learned potential relaxed 76 starts. In 168 more in all, the interstitial had changed places with a near atom. DFT relaxed 29 structures: the lowest of those, and at other charges its own lowest and some with a bond opened. The perfect crystal was searched likewise, with 3 in DFT.", "known_errors": "This kind of calculation missed its small check against measurements. In Si, r²SCAN binds neutral O 44% and neutral B 90% more strongly than measured, and neutral Au 53% more weakly, though measurements average over sites. A weaker check of sites, mostly against images of nitride alloys, passed with 9 of 10: in eight cases in GaN, AlN and diamond (four from one experiment) r²SCAN puts the solute on the observed side of the core, as its size alone would, and in GaN it picks the dislocation that gathers more Al, but not the one that gathers more Mg. Binding energies in other hosts, and the charge levels, are unchecked. In 15 repeats, a cell with 1.8 times the atoms changed r²SCAN's binding by 0.025 eV (3%) on average, and by up to 0.08 eV (20%) for a charged dopant in GaAs. In 5, a longer line changed it by 0.016 eV (1%) on average. In 29 random cases, two searches from different seeds, one twice as wide and neither with exchanges of atoms, gave main values within 0.05 eV in 25. For a vacancy and an interstitial in SiC they differed by 0.6 and 0.7 eV (19 and 66%). In 6 cases the energy at some charge differed by over 0.1 eV, so the other charges and the levels are less sure. On 67 bindings in 14 semiconductors, r²SCAN in VASP differed by 0.024 eV (2%) on average, and at most by 0.18 eV (43%), for Cu in InP. That leaves out five in which VASP ended in another spin state, and those in which it gave no value. In 58 tests of r²SCAN, PBEsol and RPBE on small cells, these settings gave forces within 0.5% of those at 600 eV with the default cores.", "doubts": ["Some of these results are doubtful; see the notes after them."], "charge": {"at_the_core": 0, "in_the_perfect_crystal": 2}, "binding_energy_eV": {"r²SCAN": 4.59, "HSE06": 4.1, "dielectric-dependent r²SCAN hybrid": 4.52}, "by_charge": {"+2": {"r²SCAN at the core": "3 N at 1.67–1.71 Å, 0.0 μB", "r²SCAN in the perfect crystal": "3 N at 1.66 Å, 0.0 μB", "binding_eV": {"r²SCAN": 3.54, "HSE06": 3.47}}, "+1": {"r²SCAN at the core": "3 N at 1.67–1.80 Å, 1.0 μB", "r²SCAN in the perfect crystal": "3 N at 1.72 Å, 1.0 μB", "binding_eV": {"r²SCAN": 4.23}}, "0": {"r²SCAN at the core": "2 N at 1.57–1.60 Å, 0.0 μB", "r²SCAN in the perfect crystal": "3 N at 1.76 Å, 0.0 μB", "binding_eV": {"r²SCAN": 6.56, "HSE06": 6.51}}, "−1": {"r²SCAN at the core": "2 N at 1.57–1.60 Å, 1.0 μB, but not stable while the clean core is neutral, so the core itself may hold these carriers", "r²SCAN in the perfect crystal": "not calculated"}, "−2": {"r²SCAN at the core": "3 N at 1.69–1.79 Å, 0.0 μB, but not stable while the clean core is neutral, so the core itself may hold these carriers", "r²SCAN in the perfect crystal": "not calculated"}}, "charge_levels": {"about": "Transitions between the charges that count, in eV above the perfect crystal's valence edge, so with no shallow, hydrogen-like ones. HSE06 has only the charges that r²SCAN makes stable in or near its gap, at the core or in the crystal. The core's are given only within the window in which the clean core stays neutral, as judged by the clean array's bands and by opening or forming a bond to trap two carriers, with like trials of one. Here it's narrowed by a deeper trap, which separate runs found by relaxing a guest's charged form without the guest.", "r²SCAN": {"crystal's_gap": 4.91, "in_the_perfect_crystal": {"+2/+1": 3.0, "+1/0": 3.88}, "window": [0.9, 3.23], "at_the_core": {"+2/0": 1.93}, "binding_eV_with_the_Fermi_level_at_the_window's_ends": [3.54, 5.91]}, "HSE06": {"crystal's_gap": 5.59, "in_the_perfect_crystal": {"+2/+1": 3.64, "+1/0": 4.36}, "window": [1.35, 3.78], "at_the_core": {"+2/0": 2.48}, "binding_eV_with_the_Fermi_level_at_the_window's_ends": [3.47, 5.93]}}, "by_place": {"about": "r²SCAN's binding at each unlike place that it relaxed, with the charge +2 there and in the perfect crystal.", "columns": ["x from the core's middle (Å)", "y", "the clean site's volume (% over the crystal's)", "nearest atoms", "binding (eV)"], "rows": [[2.3, -2.5, 4.7, "3 N at 1.67–1.71 Å"], [0.6, -2.7, 9.1, "3 N at 1.64–1.66 Å"], [-0.8, -2.7, 10.8, "3 N at 1.63–1.70 Å", 3.3], [-2.5, -2.6, 5.0, "3 N at 1.60–1.68 Å", 3.07], [-0.7, -2.6, 10.8, "3 N at 1.62–1.70 Å", 2.93], [-1.0, -3.9, 10.5, "3 N at 1.57–1.80 Å", 2.71], [-2.3, 0.7, -1.1, "3 N at 1.57–1.71 Å", 2.5], [1.1, -3.7, 9.9, "3 N at 1.58–1.75 Å"], [0.7, -3.6, 10.2, "2 N at 1.51–1.53 Å", 2.28]]}, "structures_in_r²SCAN": {"about": "Of the main states. Atoms are given in Å from the guest, with z along the line, and at the core y normal to {1-100}. The crystal's nearest neighbours are 1.89 Å apart. An interstitial's clean site is the six nearest atoms of the clean cell. A Löwdin charge depends on its basis, and suits only a comparison of the two places.", "clean_core": {"period_ang": 4.98, "in_4.98_ang_of_line": {"rings_of_3_4_5_or_7_atoms": {"4": 2}, "atoms_without_their_four_usual_neighbours": {"Al bonded to 3 N": 2, "N bonded to 3 Al": 2}}, "shortest_and_longest_bonds_ang": {"Al–N": [1.78, 2.21]}, "least_and_greatest_bond_angle_deg": [82, 145]}, "at_the_core": {"ang_from_the_core's_middle": 3.4, "side": "away from the extra half-plane (stretched)", "clean_site's_Voronoi_volume_percent_over_the_crystal's": 9.5, "electron's_potential_energy_at_the_clean_site_over_the_far_atoms'_eV": -0.44, "nearest_atoms": "2 N at 1.57–1.60 Å", "host_atoms_that_moved_over_0.3_bonds": 4, "Lowdin_charge_e": 1.54, "moment_added_to_the_cell_muB": 0.0, "atoms": ["Be 0.00 0.00 0.00", "N 1.43 0.61 -0.21", "N -0.68 -0.43 1.38", "Al -1.27 -0.51 -1.97", "Al 1.19 0.50 -2.05", "Al 1.06 0.38 2.49", "Al 2.70 -0.64 0.11", "Al 1.55 2.30 0.51", "Al -2.56 0.30 1.33", "N -0.97 -2.40 -1.43", "Al -0.86 -2.34 1.82", "N 0.10 3.25 0.02", "N 2.59 -0.63 1.99", "Al 0.64 -3.27 -0.50"]}, "in_the_perfect_crystal": {"nearest_atoms": "3 N at 1.66 Å", "host_atoms_that_moved_over_0.3_bonds": 0, "Lowdin_charge_e": 1.62, "moment_added_to_the_cell_muB": 0.0, "charge_correction_eV": 0.26, "atoms": ["Be 0.00 0.00 0.00", "N 0.00 -1.63 0.31", "N 1.42 0.82 0.31", "N -1.41 0.82 0.31", "Al 1.70 -0.98 1.03", "Al 0.00 1.96 1.04", "Al -1.70 -0.98 1.03", "Al 1.59 0.92 -1.68", "Al -1.59 0.92 -1.68", "Al 0.00 -1.84 -1.68", "N 0.00 1.80 -2.16", "N 1.55 -0.90 -2.16", "N -1.55 -0.90 -2.16", "N 1.57 -0.91 2.87", "N -1.57 -0.91 2.87", "N 0.00 1.81 2.87"]}}, "notes_on_the_results": {"doubts": ["Atoms over two bonds from the defect moved by up to 0.6 Å, so the core has shifted or been rebuilt, and the value holds for one defect in each 10 Å of line."]}, "run_times": ["r²SCAN relaxation of the host alone in the dipole's cell, with a search for lower electronic states, in our DFT code (672 atoms): 486 s on 16 vCPUs (AMD EPYC).", "a search of a defect's sites and shapes, with the learned potential PET-MAD, 2 runs (672 atoms): 329 to 629 s each on 16 vCPUs (AMD EPYC).", "r²SCAN relaxation of the defect in the dipole's cell, with a search for lower electronic states, in our DFT code, 29 runs (673 atoms): 23 to 75 s each on one H100.", "relaxations with a learned potential, and not DFT, 15 runs (673 atoms): 9 to 37 s each on one shared H100.", "r²SCAN relaxation of the host after the guest has left, in the dipole's cell, with a search for lower electronic states, in our DFT code, 5 runs (672 atoms): 24 to 35 s each on one H100.", "HSE06 single point of the defect in the dipole's cell, with a search for lower electronic states, in our DFT code, 3 runs (673 atoms): 39 to 40 s each on one H100.", "HSE06 single point of the host alone in the dipole's cell, with a search for lower electronic states, in our DFT code (672 atoms): 36 s on one H200.", "r²SCAN relaxation of carriers that the clean core traps, in the dipole's cell, with a search for lower electronic states, in our DFT code, 10 runs (672 atoms): 602 to 3,922 s each on 16 vCPUs (AMD EPYC, Intel Xeon).", "HSE06 single point of carriers that the clean core traps, in the dipole's cell, with a search for lower electronic states, in our DFT code, 2 runs (672 atoms): 37 to 50 s each on one H200.", "r²SCAN relaxation of the host after the guest has left, in the dipole's cell, with a search for lower electronic states, in our DFT code (672 atoms): 1,086 s on 16 vCPUs (Intel Xeon).", "HSE06 single point of carriers that the clean core traps, in the dipole's cell, with a search for lower electronic states, in our DFT code, 4 runs (672 atoms): 1,436 to 2,015 s each on 32 vCPUs (Intel Xeon).", "dielectric-dependent r²SCAN hybrid single point of the defect in the dipole's cell, with a search for lower electronic states, in our DFT code (673 atoms): 63 s on one H100.", "dielectric-dependent r²SCAN hybrid single point of the host alone in the dipole's cell, with a search for lower electronic states, in our DFT code (672 atoms): 53 s on one H200.", "r²SCAN relaxation of the host alone in the perfect supercell, with a search for lower electronic states, in our DFT code (672 atoms): 371 s on 16 vCPUs (AMD EPYC).", "r²SCAN relaxation of the defect in the perfect supercell, with a search for lower electronic states, in our DFT code, 3 runs (673 atoms): 23 to 34 s each on one H100.", "HSE06 single point of the defect in the perfect supercell, with a search for lower electronic states, in our DFT code, 3 runs (673 atoms): 39 s each on one H100.", "HSE06 single point of the host alone in the perfect supercell, with a search for lower electronic states, in our DFT code (672 atoms): 45 s on one H200.", "dielectric-dependent r²SCAN hybrid single point of the defect in the perfect supercell, with a search for lower electronic states, in our DFT code (673 atoms): 50 s on one H100.", "dielectric-dependent r²SCAN hybrid single point of the host alone in the perfect supercell, with a search for lower electronic states, in our DFT code (672 atoms): 54 s on one H200."]}